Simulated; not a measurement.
{"formula": "AlBr2Cl", "space_group": "Amm2", "property": "band gap", "method": {"name": "HSE06, without phonons or spin–orbit coupling, but for the values that name the coupling", "program": "dft"}, "notes": ["HSE06's band edges were sought on its k-mesh, at points where the ground state's bands lie at or near their edges, and where its own levels pointed to a narrower gap. So a place that symmetry doesn't fix is usually taken from those bands, and is only rough.", "Coordinates of k are in the reciprocal axes of the conventional cell."], "values": {"band_gap_eV": 4.33, "gap_type": "indirect", "valence_top_at": "near k = (0, 1, 0.29)", "conduction_bottom_at": "Γ", "least_direct_gap_eV": 4.57, "least_direct_gap_at": "Γ", "band_gap_with_spin_orbit_eV": 4.31}, "structure": {"cell": {"a": 6.034, "b": 11.056, "c": 6.447}, "sites": [["Al", "4c", 0.2536, 0, 0], ["Br", "2a", 0, 0, 0.3063], ["Br", "2b", 0.5, 0, 0.6891], ["Br", "4d", 0, 0.1551, 0.852], ["Cl", "4e", 0.5, 0.1417, 0.1369]], "relaxed_in": "r²SCAN+rVV10", "starting_structure": "a calculated one from the Open Quantum Materials Database"}, "ground_state": {"method": "r²SCAN+rVV10", "program": "dft", "energy_above_hull_meV_per_atom": 56, "band_gap_eV": 3.63, "magnetic_order": "none"}, "notes_on_the_results": {"notes": ["The gap with spin–orbit coupling is HSE06's, less the 0.02 eV that the coupling takes from the gap in r²SCAN on this structure."], "on_the_method": {"known_error": "In our tests on ten ionic halides to which it gave 4 to 6 eV, HSE06 was 1.1 to 2.6 eV narrower than the measured band gap."}}, "run_times": {"this_property": ["HSE06 single point with band energies (8 atoms, 3×3×3 k-mesh, bands at 7 k-points): 21 s on 16 vCPUs (AMD EPYC).", "r²SCAN single point, 2 runs (8 atoms): 8 s (48 k-points) and 20 s (180 k-points) on 4 vCPUs (Intel Xeon).", "r²SCAN single point with band energies, 3 runs (8 atoms, 48 k-points): from 10 s (bands at 11 k-points) to 19 s (bands at 63 k-points) on 4 vCPUs (Intel Xeon), summing to 43 s.", "r²SCAN+SOC single point with band energies (8 atoms, 48 k-points, with a search for the band edges over many further k-points): 18 s on 16 vCPUs (Intel Xeon).", "Together these used 15 vCPU-minutes.", "Of these, the runs added for a study of the band edges with spin–orbit coupling (methods run: r²SCAN, r²SCAN+SOC) used 9.5 vCPU-minutes.", "A calculation may also rest on runs that weren't added for it."]}}